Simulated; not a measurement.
{"step": "CH3NCH2* → CH2NCH2* + H*", "face": "Ir(111)", "about": "Part of a network of reactions for the thermal atomic layer deposition of Ir on itself. The slab was cut from the crystal at rev-vdW-DF2's lattice (a = 3.859 Å), and is 11.1 Å thick, with its lowest 67% of atoms held. In rev-vdW-DF2's tests of this slab with Cl, CO and an adatom, a finer k-mesh than the energies' moved an energy of adsorption by up to 0.02 eV (1.0%), a wider cell (where the site was the same) by 0.05 eV (2.3%), and more held layers by 0.06 eV (2.9%), where the percentages are of those energies' mean size.", "method": "Plane-wave PAW DFT in our DFT code. rev-vdW-DF2 made the structures and vibrations, from starts that learned potentials proposed, and r²SCAN+rVV10, optB88-vdW and RPBE are single points on those structures. optB88-vdW is close kin to rev-vdW-DF2, so their agreement shows little, and RPBE has no dispersion, so it binds large fragments too weakly. A star marks what is adsorbed. Each fragment is alone in its cell on a clean face, where a film that grows is crowded and rough. Energies are electronic, with no zero-point energy unless they say so. The slab is Ir96, with its lowest 64 atoms held, in a cell of 1.03 nm² by 27.5 Å, with a dipole correction. Its k-mesh is 2×2 shifted for structures and 3×3 shifted for energies, which are extrapolated from a Gaussian smearing of 0.2 eV. Each energy had a search for lower electronic states. rev-vdW-DF2's also tested for a magnet, and the other methods have spin only where it found one. Wavenumbers are with the slab held still, so by the reduced mass the stretch of a bond to one of its atoms is too low, by up to about half where that atom is much the lighter. Reactants and products are each at their lowest found, and apart, from runs that aren't among those timed here. Free molecules and solids were relaxed in rev-vdW-DF2 too, in cells and meshes of their own, and each method has one cutoff for them and the slab. Atoms count as bonded within 1.22 times the sum of their covalent radii plus 0.1 Å, and hollows of different stacking aren't told apart.", "search": "The learned potential PET-MAD began 18 scans and 40 guesses with the bonds half made, and refined the lowest, which it also tried at 24 other places. Another learned potential climbed from 32 copies of the lowest tops. DFT tried 2 of the lowest paths, and a lower one may exist. Moves between sites and conformers are taken to be faster than the step. One calculator jumped between all these structures, which is the likely cause of any warning on its trajectory's energy.", "known_errors": ["Against 15 barriers of small molecules on Ru, Rh, Ir and NiAl, derived from measurements (three are those of functionals that match molecular beams, one of them RPBE), the mean absolute error was 0.41 eV (46% of the mean size) in rev-vdW-DF2, 0.50 (55%) in r²SCAN+rVV10, 0.35 (39%) in optB88-vdW and 0.16 (18%) in RPBE. On average rev-vdW-DF2 put the 7 from the gas 0.56 eV (77%) too low, the 5 splittings on the surface 0.29 eV (31%) too low and the 3 recombinations 0.28 eV (22%) too high. In rev-vdW-DF2, 29 differences between them of over 0.2 eV (0.87 on average) were 58% off, and 86% had the right sign. So rev-vdW-DF2 missed our pass mark (0.2 eV and 25%, with differences under 50% off and 85% right in sign). RPBE met it. Trends between faces are barely tested. No measured case had a halogen, a precursor or a large ligand, or was on Mo or a silicide.", "A random 162 steps were searched again on PET-MAD alone, about three times as hard and from another seed. In rev-vdW-DF2 its top was over 0.1 eV lower (about 14% of a typical barrier) in 24, and that much higher in 11. Only 10 of the lower ones were converged saddles that lead to the products, and those were at most 0.5 eV lower.", "As a test of the program alone, VASP made r²SCAN+rVV10 single points on the same structures for 1099 steps of smaller fragments without spin. Its barriers differed from our DFT code's by a mean 0.004 eV (0.6% of their mean size), and by at most 0.03."], "outcome": "The top is a saddle that was converged on DFT's forces, with a negative curvature along its mode. DFT relaxations from its two sides gave the structures before and after it. Those could stop at 0.05 eV/Å, so either may be a shelf and no true minimum.", "top_above_the_reactants_eV": {"rev-vdW-DF2": 0.87, "r²SCAN+rVV10": 0.88, "optB88-vdW": 0.88, "RPBE": 0.91, "range": "0.04 eV, 5% of their mean size (0.01 eV without RPBE)"}, "top_above_the_free_molecule_eV": {"rev-vdW-DF2": -1.11, "r²SCAN+rVV10": -1.39, "optB88-vdW": -1.02, "RPBE": 0.07, "range": "1.46 eV, 163% of their mean size (0.37 eV without RPBE)", "signs": "differ, but only by RPBE's"}, "reaction_energy_eV": {"rev-vdW-DF2": 0.18, "r²SCAN+rVV10": 0.1, "optB88-vdW": 0.23, "RPBE": 0.31, "range": "0.21 eV, 102% of their mean size (0.13 eV without RPBE)", "signs": "agree"}, "rates": {"about": "By transition-state theory, at kT/h over the highest in free energy of the top and the two sides, with no tunnelling, diffusion or count of equivalent paths. Where two fragments meet, a constant is per site, and is to be multiplied by both coverages. The adsorbate's atoms vibrate harmonically on a rigid slab, with imaginary modes and those under 50 cm⁻¹ raised to that, which understates the entropy of what is loosely bound.", "°C": [200, 300, 400], "forward": {"rev-vdW-DF2_zero_point_change_to_the_top_eV": -0.16, "rev-vdW-DF2_prefactor_over_the_top_at_300_°C_per_s": "7.8e+12", "log10_rate_constant_per_s": {"rev-vdW-DF2": [5.3, 6.7, 7.6], "r²SCAN+rVV10": [5.1, 6.5, 7.5], "optB88-vdW": [5.2, 6.6, 7.6], "RPBE": [4.8, 6.3, 7.3], "range": [0.5, 0.4, 0.3], "range_without_RPBE": [0.2, 0.2, 0.1]}}, "backward": {"rev-vdW-DF2_zero_point_change_to_the_top_eV": -0.02, "rev-vdW-DF2_prefactor_over_the_top_at_300_°C_per_s": "3.7e+12", "log10_rate_constant_per_s": {"rev-vdW-DF2": [5.4, 6.7, 7.6], "r²SCAN+rVV10": [4.4, 5.8, 6.8], "optB88-vdW": [5.9, 7.0, 7.9], "RPBE": [6.4, 7.5, 8.2], "range": [2.0, 1.7, 1.4], "range_without_RPBE": [1.5, 1.2, 1.1]}}, "from_the_gas": {"about": "Of an ideal gas that is trapped at every collision, and then either leaves or takes this step, on 15 sites a nm².", "collisions_per_site_and_s_at_10_Pa": [12000.0, 11000.0, 10000.0], "log10_chance_per_collision": {"rev-vdW-DF2": [0.0, 0.0, 0.0], "r²SCAN+rVV10": [0.0, 0.0, 0.0], "optB88-vdW": [0.0, 0.0, 0.0], "RPBE": [-5.4, -5.3, -5.2], "range": [5.4, 5.3, 5.2], "range_without_RPBE": [0.0, 0.0, 0.0]}}}, "in_rev-vdW-DF2": {"apart": {"CH3NCH2*": "C to 1 Ir; N to 2 Ir", "CH2NCH2*": "C to 1 Ir (×2); N to 1 Ir", "H*": "H to 1 Ir"}, "along_the_path": {"before": {"eV_against_the_top_on_the_structures_mesh": -0.88, "parting_C5–H7_Å": 1.1, "bonded": "C to 1 Ir; N to 2 Ir"}, "top": {"eV_against_the_top_on_the_structures_mesh": 0.0, "parting_C5–H7_Å": 1.5, "bonded": "C to 1 Ir; N to 1 Ir; H to 1 Ir"}, "after": {"eV_against_the_top_on_the_structures_mesh": -0.6, "parting_C5–H7_Å": 3.3, "bonded": "C to 1 Ir; N to 1 Ir; H to 1 Ir"}}, "at_the_top": {"bonds_to_the_slab_Å": {"C1–Ir(s)": [2.14], "N4–Ir(s)": [2.07], "H7–Ir(s)": [1.72]}, "own_bonds_Å": {"C1–H2": 1.1, "C1–H3": 1.1, "C1–N4": 1.44, "N4–C5": 1.34, "C5–H6": 1.09, "C5–H8": 1.1}, "bader_charge_e": -0.16, "bader_charges_e": {"C1": 0.21, "H2": 0.03, "H3": 0.04, "N4": -1.02, "C5": 0.49, "H6": 0.07, "H7": -0.05, "H8": 0.06}, "work_function_eV": {"clean": 5.75, "with_it": 4.91}, "d_band_centre_of_the_bonded_atoms_when_clean_eV": -2.13, "largest_move_of_a_slab_atom_Å": 0.14, "wavenumbers_cm-1": "709i 134 175 210 340 419 468 541 603 698 894 918 1009 1073 1093 1192 1293 1398 1438 1539 2909 2967 2979 3084", "structure_Å": "C1 0.00 0.00 2.10; H2 -0.18 -0.85 2.79; H3 0.94 0.51 2.35; N4 -1.09 0.94 2.08; C5 -2.22 0.51 2.66; H6 -3.09 1.17 2.63; H7 -2.73 -0.57 1.74; H8 -2.13 -0.15 3.54; Ir(s) 0.12 -0.73 0.09; Ir(s) -1.28 1.64 0.14; Ir(s) -2.72 -0.76 0.03"}}, "notes": ["No barrier was sought between the gas and its adsorbed state."], "run_times": ["a search for a fragment's poses with the learned potential PET-MAD (104 atoms): 459 s on 16 vCPUs (AMD EPYC).", "a search for a step's saddles with the learned potential PET-MAD (104 atoms): 1,440 s on 16 vCPUs (AMD EPYC).", "rev-vdW-DF2 search for a saddle and its ends in our DFT code, with the learned potential PET-MAD choosing the steps (104 atoms): 1,716 s on 16 vCPUs (AMD EPYC).", "rev-vdW-DF2 relaxation of a slab in our DFT code (96 atoms): 58 s on 16 vCPUs (AMD EPYC).", "rev-vdW-DF2 single point on a slab in our DFT code, with a search for lower electronic states, 3 runs (96 to 104 atoms): 30 to 892 s each on 16 vCPUs (AMD EPYC).", "r²SCAN+rVV10 single point on a slab in our DFT code, with a search for lower electronic states, 2 runs (96 to 104 atoms): 206 to 398 s each on 16 vCPUs (AMD EPYC).", "optB88-vdW single point on a slab in our DFT code, with a search for lower electronic states, 2 runs (96 to 104 atoms): 52 to 99 s each on 16 vCPUs (AMD EPYC).", "RPBE single point on a slab in our DFT code, with a search for lower electronic states, 2 runs (96 to 104 atoms): 39 to 95 s each on 16 vCPUs (AMD EPYC).", "searches for saddles and their ends with a learned potential, and not DFT (104 atoms): 16 s on one shared H100.", "rev-vdW-DF2 force constants of an adsorbate by finite differences in our DFT code, 2 runs (104 atoms): 746 to 826 s each on 16 vCPUs (AMD EPYC)."]}